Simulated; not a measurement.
{"formula": "Ca3RhAl3Si2", "space_group": "P-62m", "property": "Bader charges", "method": {"name": "r²SCAN, with Bader's analysis of the density", "program": "our DFT code", "known_error": "In our tests on over 100 crystals, our DFT code's and VASP's mean charges of an element differed by 0.01 e in the median, and by about 0.3 e at most, in perchlorates, where our DFT code's match a calculation with all the electrons."}, "notes": ["A Bader charge is not an oxidation state: in a salt it's usually smaller, and in an alloy it also counts how the atoms share the space.", "Our own script averages the atoms' charges, and gives any maximum of the density on a bond between two like atoms of a non-metal or metalloid to those atoms.", "Electrons between the atoms, as in an electride, count as an atom's unless the density has a maximum there."], "structure": {"cell": {"a": 6.858, "c": 4.383}, "sites": [["Ca", "3f", 0.4208, 0, 0], ["Rh", "1a", 0, 0, 0], ["Al", "3g", 0.7678, 0, 0.5], ["Si", "2d", "1/3", "2/3", 0.5]], "relaxed_in": "r²SCAN", "starting_structure": "a calculated one from the Alexandria database"}, "values": {"mean_charges_e": {"Ca": 1.32, "Rh": -2.8, "Al": 1.04, "Si": -2.15}, "mean_basin_volumes_Å3": {"Ca": 13.3, "Rh": 33.2, "Al": 13.1, "Si": 33.0}}, "ground_state": {"method": "r²SCAN", "program": "our DFT code", "energy_above_hull_meV_per_atom": 91, "magnetic_order": "none"}, "run_times": {"this_property": ["Our DFT code, r²SCAN single point with Bader charges (9 atoms, 704 k-points): 17 s on 4 vCPUs (AMD EPYC)."]}}